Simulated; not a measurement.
{"material": "amorphous Si₇₃Al₂₇ oxynitride with 43% N", "family": "silicate glasses and oxynitrides", "design": {"base": "Si", "second": "Al", "second_percent": 27, "third": null, "third_percent": 0, "fourth": null, "fourth_percent": 0, "nitrogen": 43}, "nominal_atomic_percent": {"Al": 10.65, "N": 26.04, "O": 34.51, "Si": 28.8}, "method": "One cell of this glass, which learned potentials quenched from the melt and DFT then relaxed. One cell's values scatter about the glass's. Springs kept the hot anions from pairing. So fast a quench leaves more disorder than a real glass has, and the composition may really crystallise or unmix. VASP then calculated the cells in r²SCAN+rVV10 at one k-point, without spin. A cell counts as relaxed if no force is over 0.15 eV/Å. A learned potential proposes how the ions follow a strain or a field, and directions in which it slides are pinned. That can leave one cell's modulus a fifth too high. The moduli are Voigt's averages, an upper bound. Neighbours are counted within 1.32 times the cation's usual distance to its three nearest anions, and their means are over the cations. The mean bond length averages each kind of bond's median. The formation energy is from the elements' crystals and molecules, whose runs had their own cutoff and k-meshes, with no correction. The electrons' responses are plain r²SCAN's. The spectrum is of independent electrons on a finer mesh, with the empty bands raised by HSE06's shift. Tauc's line is fitted where α is 30,000 to 200,000 per cm, and no gap is given where it ends well below the cells' lowest transitions. The index is at 633 nm, from ε∞ in a finite field, with that spectrum's dispersion.", "check_against_measurements": {"summary": "Against measurements on dense films and bulk glasses of oxides and oxynitrides, this method's mean error, and its root-mean-square error in a change, were: density 1% low and 5% (45 cases); Young's modulus 18% low and 21% (29 cases); index 1% high and 3% (34 cases); dielectric constant κ 3% low and 37% (76 cases); Tauc gap 13% low and 23% (31 cases, and 1 with no value). Over amorphous materials of all sorts, they were 1% high and 2% for 50 bond lengths, and 1% high and 13% for 53 coordination numbers. No formation energy or thermal conductivity was compared.", "properties": {"density": {"bar": "met", "least_change_taken_as_resolved": "12%"}, "Young's modulus": {"bar": "missed, with an error in a change of 21% (23% among films), against a bar of 11% and 64% for predicting no change", "least_change_taken_as_resolved": "26%"}, "refractive index": {"bar": "missed, with an error in a change of 4.1% among films, against a bar of 3.5% and 19% for predicting no change", "least_change_taken_as_resolved": "7%"}, "dielectric constant κ": {"bar": "missed, with an error in a change of 37% (45% among films), against a bar of 15% and 90% for predicting no change", "least_change_taken_as_resolved": "57%"}, "Tauc gap": {"bar": "missed, with an error in a change of 23%, against a bar of 9% and 39% for predicting no change", "least_change_taken_as_resolved": "26%"}, "mean bond length": {"bar": "missed, with an error in a change of 2.7% among films, against a bar of 2% and 22% for predicting no change", "least_change_taken_as_resolved": "4%"}, "mean coordination number": {"bar": "missed, with an error in a change of 13% (15% among films), against a bar of 10% and 69% for predicting no change", "least_change_taken_as_resolved": "17%"}}}, "atoms_in_the_cell": {"Al": 11, "N": 27, "O": 36, "Si": 30}, "density_g_per_cm3": 2.879, "youngs_modulus_gpa": 172.532, "mean_coordination": 4.171, "mean_bond_length_angstrom": 1.741, "formation_energy_ev_per_atom": -2.122, "static_dielectric_constant": 6.895, "refractive_index": 1.777, "tauc_gap_ev": 5.549, "bulk_modulus_gpa": 117.017, "shear_modulus_gpa": 68.778, "electronic_dielectric_constant": 3.095, "hse06_gap_between_levels_at_gamma_ev": 4.303, "failures": [], "structure_from_the_learned_potential": {"cubic_cell_side_angstrom": 10.659, "positions_angstrom": {"Al": [[6.567, 0.086, 4.802], [0.754, 0.882, 4.447], [1.691, 7.859, 5.718], [0.137, 8.517, 8.05], [2.175, 9.528, 3.211], [7.437, 7.574, 5.448], [3.89, 4.55, 8.136], [1.267, 3.737, 3.216], [3.796, 7.985, 1.432], [9.692, 2.751, 2.572], [4.454, 3.175, 3.333]], "N": [[5.869, 3.733, 4.477], [6.416, 8.832, 9.158], [2.943, 4.176, 3.61], [9.19, 1.056, 2.11], [5.582, 8.543, 1.31], [10.481, 9.753, 0.479], [9.445, 5.082, 0.212], [4.613, 6.344, 4.623], [10.023, 10.604, 5.193], [0.339, 2.996, 9.57], [6.875, 0.743, 8.585], [0.168, 2.638, 4.286], [1.541, 4.825, 0.609], [3.958, 8.849, 3.3], [7.928, 3.299, 2.788], [3.81, 0.405, 7.917], [2.531, 5.866, 8.027], [5.12, 3.039, 1.671], [6.556, 0.114, 2.877], [9.142, 9.288, 8.537], [5.324, 2.462, 9.493], [6.654, 4.986, 0.774], [7.751, 10.146, 0.396], [6.21, 8.709, 4.5], [8.124, 3.648, 9.24], [9.741, 2.083, 6.938], [3.286, 7.064, 10.554]], "O": [[0.633, 4.413, 6.322], [5.011, 6.519, 8.491], [2.953, 3.107, 8.293], [1.286, 1.066, 8.043], [2.331, 10.638, 4.734], [7.56, 6.318, 9.177], [1.561, 9.277, 7.059], [3.986, 4.568, 10.334], [0.308, 7.139, 1.279], [0.915, 0.126, 2.786], [10.583, 4.854, 2.722], [4.993, 0.434, 5.448], [3.574, 8.604, 8.576], [0.901, 8.659, 4.324], [7.7, 10.37, 6.402], [10.332, 5.313, 8.438], [2.158, 8.881, 1.451], [0.702, 2.681, 1.714], [3.403, 6.27, 2.16], [9.502, 0.975, 9.464], [4.925, 4.541, 6.785], [8.709, 3.947, 5.31], [6.965, 5.944, 5.658], [0.491, 7.113, 6.882], [0.97, 8.106, 9.518], [2.048, 6.537, 4.639], [7.713, 1.628, 5.03], [2.837, 2.363, 0.243], [3.727, 1.611, 3.482], [5.011, 10.614, 10.415], [7.277, 2.068, 0.592], [9.49, 9.172, 2.892], [3.592, 8.558, 5.998], [2.812, 1.989, 5.988], [9.081, 7.977, 5.184], [7.08, 8.053, 7.132]], "Si": [[3.447, 7.042, 8.904], [6.468, 7.284, 8.517], [0.056, 5.548, 1.235], [10.17, 3.362, 5.75], [7.49, 9.674, 8.005], [7.617, 0.693, 1.628], [9.784, 4.182, 9.463], [5.689, 9.289, 2.828], [7.495, 3.269, 4.41], [3.047, 5.594, 0.604], [2.723, 1.723, 7.592], [4.601, 8.055, 4.717], [9.197, 10.122, 10.059], [7.772, 5.135, 10.292], [5.16, 0.783, 9.003], [6.743, 3.562, 1.571], [3.602, 1.018, 4.928], [6.192, 9.47, 0.03], [3.166, 9.538, 7.383], [0.884, 8.411, 0.436], [5.593, 5.129, 5.453], [10.163, 10.384, 2.02], [3.198, 5.795, 3.82], [1.398, 3.127, 0.275], [0.923, 5.598, 7.456], [8.884, 0.861, 6.013], [9.947, 9.066, 4.437], [7.108, 2.262, 9.504], [10.541, 1.739, 8.483], [4.371, 3.008, 0.173]]}}, "structure_relaxed_by_dft": {"cubic_cell_side_angstrom": 10.648, "positions_angstrom": {"Al": [[6.566, 0.086, 4.797], [0.762, 0.88, 4.452], [1.685, 7.849, 5.712], [0.131, 8.507, 8.04], [2.176, 9.523, 3.205], [7.433, 7.558, 5.44], [3.89, 4.564, 8.149], [1.26, 3.734, 3.217], [3.793, 7.98, 1.443], [9.678, 2.75, 2.572], [4.448, 3.168, 3.327]], "N": [[5.855, 3.724, 4.477], [6.407, 8.817, 9.148], [2.937, 4.164, 3.603], [9.183, 1.06, 2.095], [5.574, 8.536, 1.312], [10.478, 9.738, 0.473], [9.436, 5.083, 0.211], [4.603, 6.322, 4.624], [10.013, 10.591, 5.192], [0.342, 2.99, 9.563], [6.873, 0.731, 8.569], [0.16, 2.633, 4.287], [1.537, 4.819, 0.611], [3.953, 8.833, 3.305], [7.922, 3.308, 2.788], [3.804, 0.417, 7.901], [2.524, 5.875, 8.015], [5.123, 3.031, 1.667], [6.551, 0.114, 2.877], [9.13, 9.265, 8.527], [5.324, 2.458, 9.48], [6.648, 4.994, 0.776], [7.743, 10.132, 0.393], [6.208, 8.688, 4.49], [8.121, 3.642, 9.24], [9.726, 2.085, 6.936], [3.279, 7.065, 10.553]], "O": [[0.638, 4.409, 6.316], [4.987, 6.508, 8.487], [2.944, 3.123, 8.284], [1.292, 1.07, 8.026], [2.336, 10.624, 4.738], [7.545, 6.302, 9.146], [1.551, 9.263, 7.049], [3.979, 4.568, 10.317], [0.324, 7.134, 1.286], [0.919, 0.134, 2.787], [10.564, 4.843, 2.721], [4.994, 0.423, 5.448], [3.568, 8.61, 8.571], [0.908, 8.653, 4.315], [7.689, 10.359, 6.388], [10.322, 5.31, 8.429], [2.164, 8.884, 1.448], [0.703, 2.676, 1.719], [3.39, 6.271, 2.166], [9.499, 0.964, 9.448], [4.93, 4.524, 6.801], [8.697, 3.948, 5.311], [6.952, 5.933, 5.662], [0.479, 7.109, 6.868], [0.974, 8.088, 9.499], [2.039, 6.524, 4.644], [7.705, 1.63, 5.017], [2.838, 2.357, 0.243], [3.732, 1.597, 3.468], [5.001, 10.599, 10.395], [7.273, 2.069, 0.587], [9.482, 9.166, 2.885], [3.589, 8.542, 6.0], [2.821, 2.003, 5.973], [9.079, 7.957, 5.179], [7.042, 8.055, 7.111]], "Si": [[3.424, 7.051, 8.901], [6.447, 7.273, 8.501], [0.052, 5.546, 1.238], [10.159, 3.363, 5.746], [7.482, 9.653, 7.994], [7.611, 0.69, 1.624], [9.778, 4.177, 9.456], [5.687, 9.276, 2.829], [7.484, 3.273, 4.407], [3.038, 5.594, 0.608], [2.726, 1.738, 7.58], [4.598, 8.035, 4.716], [9.189, 10.102, 10.047], [7.762, 5.134, 10.278], [5.158, 0.786, 8.984], [6.742, 3.564, 1.571], [3.609, 1.017, 4.923], [6.182, 9.458, 0.032], [3.156, 9.538, 7.373], [0.897, 8.402, 0.43], [5.581, 5.112, 5.459], [10.159, 10.378, 2.011], [3.187, 5.779, 3.821], [1.397, 3.118, 0.279], [0.919, 5.599, 7.445], [8.873, 0.866, 6.007], [9.94, 9.051, 4.43], [7.106, 2.254, 9.482], [10.535, 1.738, 8.471], [4.37, 3.003, 0.17]]}}, "run_times": ["melt and quench on the learned potential PET-MAD-S 1.6 (with VASP's single points, to correct its pressure), 6 runs (101 to 104 atoms): 3,342 to 5,488 s each on 4 vCPUs (AMD EPYC, Intel Xeon).", "r²SCAN+rVV10 relaxation in VASP, 6 runs (101 to 104 atoms): 183 to 363 s each on 16 vCPUs (AMD EPYC, Intel Xeon).", "r²SCAN response to a field in VASP, 4 runs (104 atoms): 825 to 1,514 s each on 16 vCPUs (AMD EPYC, Intel Xeon).", "r²SCAN+rVV10 force constants in VASP, 4 runs (104 atoms): 542 to 686 s each on 16 vCPUs (AMD EPYC).", "r²SCAN+rVV10 elastic constants in VASP, 6 runs (101 to 104 atoms): 584 to 873 s each on 16 vCPUs (AMD EPYC).", "HSE06 levels in VASP, 4 runs (104 atoms): 104 to 141 s each on 16 vCPUs (AMD EPYC, Intel Xeon).", "r²SCAN optical spectrum in VASP, 4 runs (104 atoms): 357 to 534 s each on 16 vCPUs (AMD EPYC)."]}